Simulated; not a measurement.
{"formula": "Ba4ZnGa", "space_group": "P4/mmm", "property": "relaxed structure and formation energy", "method": {"name": "r²SCAN+rVV10", "program": "dft", "known_error": "On layered crystals in our tests, it missed measured formation enthalpies by 0.08 eV per atom and volumes by 1.9% on average. Its competing phases and elements may have used any of our builds. Put on one zero, their energies agreed within 0.13 meV per atom in nine of ten, but about one magnetic run in fifty ended in another state."}, "notes": ["A learned potential took the relaxation's first steps, and DFT finished it. No distortion of lower symmetry was looked for, except any that an order of spins or orbitals brings, so the crystal may be unstable against one.", "The hull is built from a list of measured and predicted phases of these elements, in the same method. Most of those were relaxed by a learned potential and then loosely by DFT, which in a few left the potential's cell as it was.", "The states at the Fermi level are averaged over about 0.1 eV.", "A label such as Ba1 counts that element's sites, in the structure's order.", "The formation energy is relative to bcc Ba, hcp Zn and α-Ga.", "Our list of phases has no other structure of this formula, so none was compared."], "caution": "Some of these results are doubtful; see the notes after them.", "structure": {"cell": {"a": 4.111, "c": 15.169}, "sites": [["Ba", "2g", 0, 0, 0.3765], ["Ba", "2h", 0.5, 0.5, 0.125], ["Zn", "1a", 0, 0, 0], ["Ga", "1d", 0.5, 0.5, 0.5]], "relaxed_in": "r²SCAN+rVV10", "before_relaxation": {"source": "a calculated one from the Alexandria database", "space_group": "P4/mmm", "cell": {"a": 4.164, "c": 15.224}, "sites": [["Ba", "2g", 0, 0, 0.3737], ["Ba", "2h", 0.5, 0.5, 0.1276], ["Zn", "1a", 0, 0, 0], ["Ga", "1d", 0.5, 0.5, 0.5]]}}, "values": {"formation_energy_eV_per_atom": -0.239, "energy_above_hull_meV_per_atom": 6, "cohesive_energy_eV_per_atom": 2.51, "band_gap_eV": 0.0, "states_at_fermi_level_per_eV_per_atom": 0.63, "unenhanced_sommerfeld_coefficient_mJ_per_K2_per_mol_of_atoms": 1.49, "density_g_per_cm3": 4.43, "volume_Å3_per_atom": 42.72, "magnetic_order": "ferromagnetic", "kind_of_order_is_decided_in_this_method": false, "net_moment_μB_per_formula_unit": 0.24, "dimensions_of_bonding": 2, "is_polar": false, "nearest_neighbours_Å": {"Ba–Ga": 3.46, "Ba–Zn": 3.47}, "neighbours": {"Ba1": "4 Ga at 3.46 Å and 5 Ba (1 at 3.75 and 4 at 4.11 Å)", "Ba2": "4 Zn at 3.47 Å and 5 Ba (1 at 3.79 and 4 at 4.11 Å)", "Zn": "8 Ba at 3.47 Å [cube]", "Ga": "8 Ba at 3.46 Å [cube]"}, "lowest_mixture_of_other_formulas": [{"formula": "Ba2Zn", "space_group": "I4/mmm", "share_of_atoms": 0.5, "formation_energy_eV_per_atom": -0.144, "structure_is_from": "the Materials Project"}, {"formula": "Ba3Ga2", "space_group": "C2/c", "share_of_atoms": 0.417, "formation_energy_eV_per_atom": -0.416, "structure_is_by_analogy": true}, {"formula": "Ba", "share_of_atoms": 0.083}], "energy_above_that_mixture_meV_per_atom": 6}, "notes_on_the_results": {"notes": ["The strongest bonds, judged by their lengths, form layers, and the shortest contact between those is Ba–Ba at 4.80 Å.", "The relaxed crystal is itself among the listed phases, one from Alexandria.", "The magnetic order is undecided, since the lowest states are too close to rank with confidence. DFT often gives a metal weak moments that the real one lacks, so this one's may not be real."]}, "run_times": {"relaxation_and_ground_state": ["The learned potential PET-MAD, first guess at the structure, which DFT may not use (6 atoms): 11 s on 4 vCPUs (AMD EPYC).", "r²SCAN+rVV10 single point, 4 runs (6 atoms): from 10 s (144 k-points, light settings) to 27 s (144 k-points, spin-polarised, light settings) on 4 vCPUs (AMD EPYC), summing to 75 s.", "r²SCAN+rVV10 single point, 5 runs (12 atoms, 72 k-points, spin-polarised, light settings): 10 to 14 s each on 16 vCPUs (AMD EPYC), summing to 58 s.", "r²SCAN+rVV10 relaxation, 5 runs: from 14 s (6 atoms, 392 k-points, 5 steps) to 36 s (6 atoms, 400 k-points, spin-polarised, 4 steps) on 16 vCPUs (AMD EPYC), summing to 2.3 min.", "r²SCAN+rVV10 single point with band energies (6 atoms, 400 k-points, bands at 103 k-points, spin-polarised): 28 s on 16 vCPUs (AMD EPYC).", "Together these used 65 vCPU-minutes."]}}